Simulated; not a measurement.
{"material": "amorphous As₃₁Si₁₄Ge₈Se₄₇", "family": "chalcogenide glasses", "design": {"Ge": 8, "As": 31, "Sb": 0, "Si": 14, "Ga": 0, "chalcogens": {"Se": 100}}, "nominal_atomic_percent": {"As": 31, "Si": 14, "Ge": 8, "Se": 47.0}, "method": "A learned potential (a NEP fitted to r²SCAN-D3) cooled 16 melts of about 400 atoms from 1400 K at 0.5 K/ps in LAMMPS. The melts were cooled under 0.1 GPa, which was then released. The densities and neighbours are the potential's, at 300 K, over the 16 that stayed amorphous. The mean coordination counts an atom's neighbours, which lie within 1.18 times the sum of the covalent radii. The neighbours are counted in the same way. The rest are means over small cells, which the potential quenched faster. r²SCAN-D3 in the DFT code relaxed the atoms without spin, in a cell whose volume the potential had set, and HSE06 was run on the result. A gap lies between a cell's highest filled and lowest empty levels at Γ. The gap without tail states leaves about four orbitals per hundred atoms out of each band. The formation energy is from the elements' crystals, with no correction. The quench is many orders of magnitude faster than any real melt's, and the glass has no hydrogen or pores, so a deposited film may be denser or lighter. This composition may crystallise or unmix when it is really melted. In tests r²SCAN-D3 lowered the potential's resting cells by 20 to 75 meV/atom, so the potential's structures are approximate.", "check_against_measurements": {"summary": "This method's density was compared with 44 bulk chalcogenide glasses. It was 5% low on average and 12% low at worst, and a change between any two was off by 4.4% (root mean square). Between like glasses of one series it did no better than keeping the volume of an atom constant. The error follows the composition, for a reason that is unchecked. Ge–As–Se glasses with at most 25% Ge and at least 60% Se were 6 to 10% too light and GeS₂ 12%, while selenides with 33 to 40% Ge were within 2%, glasses with Ga within about 3%, and tellurides 0 to 5% too light. The number density is the same quantity over the known mean mass, so it has the same errors. No deposited film was compared, and nor was any gap, formation energy or coordination number.", "properties": {"density": {"bar": "met", "least_change_taken_as_resolved": "13%"}, "number density": {"bar": "met", "least_change_taken_as_resolved": "13%"}}}, "density_g_per_cm3": {"mean": 3.834, "standard_error": 0.017}, "atoms_per_nm3": {"mean": 32.945, "standard_error": 0.148}, "mean_coordination": {"mean": 2.757, "standard_error": 0.002}, "formation_energy_ev_per_atom": {"mean": -0.143, "standard_error": 0.005}, "r2scan_gap_ev": {"mean": 0.701, "standard_error": 0.146}, "r2scan_gap_without_tail_states_ev": {"mean": 1.813, "standard_error": 0.033}, "hse06_gap_ev": {"mean": 1.03, "standard_error": 0.201}, "hse06_gap_without_tail_states_ev": {"mean": 2.29, "standard_error": 0.033}, "each_glass_density_g_per_cm3": [3.816, 3.796, 3.784, 3.717, 3.841, 3.74, 3.854, 3.758, 3.887, 3.962, 3.851, 3.842, 3.802, 3.84, 3.938, 3.918], "neighbours": {"As": {"As": {"number": 1.939, "distance_angstrom": 2.504}, "Ge": {"number": 0.249, "distance_angstrom": 2.485}, "Si": {"number": 0.142, "distance_angstrom": 2.393}, "Se": {"number": 0.705, "distance_angstrom": 2.436}}, "Ge": {"As": {"number": 0.967, "distance_angstrom": 2.485}, "Ge": {"number": 0.133, "distance_angstrom": 2.563}, "Si": {"number": 0.018, "distance_angstrom": 2.43}, "Se": {"number": 2.713, "distance_angstrom": 2.417}}, "Si": {"As": {"number": 0.314, "distance_angstrom": 2.393}, "Ge": {"number": 0.01, "distance_angstrom": 2.43}, "Si": {"number": 0.004, "distance_angstrom": 2.337}, "Se": {"number": 3.672, "distance_angstrom": 2.296}}, "Se": {"As": {"number": 0.465, "distance_angstrom": 2.436}, "Ge": {"number": 0.462, "distance_angstrom": 2.417}, "Si": {"number": 1.094, "distance_angstrom": 2.296}, "Se": {"number": 0.001, "distance_angstrom": 2.365}}}, "small_cells": {"asked": 6, "relaxed": 6, "with_hse06": 6, "whose_relaxation_ended_early": 0, "with_crystalline_order": 0}, "run_times": ["a learned potential's quench at 0.5 K/ps in LAMMPS, 4 melts to a run, 4 runs (400 atoms): 4,941 to 7,589 s each on 4 vCPUs (AMD EPYC, Intel Xeon).", "a learned potential's quench of 6 small cells in LAMMPS (78 atoms): 225 s on 4 vCPUs (AMD EPYC).", "r²SCAN-D3 relaxation, 6 runs (77 to 81 atoms): 93 to 1,005 s each on 16 vCPUs (Intel Xeon).", "r²SCAN-D3 single point, 6 runs (77 to 81 atoms): 15 to 28 s each on 16 vCPUs (Intel Xeon).", "HSE06 single point, 6 runs (77 to 81 atoms): 39 to 87 s each on 16 vCPUs (Intel Xeon)."]}